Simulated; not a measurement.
{"formula": "Na2LuMoO4(PO4)", "space_group": "Ibca", "property": "point defect", "of": {"defect": "O vacancy", "site": ["O", "16f", 0.2402, 0.009, 0.5684]}, "method": {"name": "DD-RSH-CAM supercell at one k-point, with the atoms held where r²SCAN left them after a search in PBEsol, and corrected for its size", "program": "VASP 6.6.1, with our DFT code for the band gap and the permittivities, and pydefect 0.10.1 for the correction", "known_error": "Seven anion vacancies' levels were 0.2 eV from measured ones on average."}, "notes": ["VASP then ran DD-RSH-CAM on four of the defect's structures and on the perfect cell, with the atoms held. Those are the states that were stable in r²SCAN or might become so, and the hybrid hasn't tested any other charge. The valence-band top is the perfect cell's highest level, moved by r²SCAN's step from its k-point to the true top, and the gap of 8.2 eV is DD-RSH-CAM's by our DFT code. DD-RSH-CAM's share of exact exchange falls from 100% at short range to 36% at long range, which is the inverse of the crystal's electronic permittivity, and is half way between at 0.4 Å. Where a band edge is made of d levels whose shell isn't full, DD-RSH-CAM's gap can be far too wide: by 1 to 3 eV in the monoxides from MnO to NiO (Liu et al., 2020, J. Phys.: Condens. Matter 32, 015502). In our tests it is 0.7 eV too wide in TiO₂, whose shell is empty, and in LiCoO₂, whose cobalt has no moment, it is 6.5 eV where HSE06 gives 4.2.", "Only the nearest neighbours are listed, so longer bonds may be left out.", "The remaining notes are on the crystal's structure and ground state.", "In a wide-gap oxide of Ti, V, Nb, Ta, Mo or W, the gap in r²SCAN is typically 0 to 15% below the measured edge of absorption, by our tests."], "caution": "Some of these results are doubtful; see the notes after them.", "structure": {"cell": {"a": 6.772, "b": 11.962, "c": 17.936}, "sites": [["Na", "16f", 0.0077, 0.0588, 0.1536], ["Lu", "8d", 0.25, 0.3207, 0], ["Mo", "8e", 0, 0.25, 0.3239], ["P", "8d", 0.25, 0.0676, 0], ["O", "16f", 0.0387, 0.1296, 0.7701], ["O", "16f", 0.0728, 0.1482, 0.0069], ["O", "16f", 0.214, 0.2278, 0.3802], ["O", "16f", 0.2402, 0.009, 0.5684]], "relaxed_in": "r²SCAN", "starting_structure": "a calculated one from the Materials Project"}, "values": {"host_band_gap_eV": 8.19, "stable_charges": [2, 1, 0], "further_charges_may_be_stable": true, "transition_levels": [{"charges": "+2/+1", "above_valence_band_eV": 5.23, "below_conduction_band_eV": 2.96}, {"charges": "+1/0", "above_valence_band_eV": 5.83, "below_conduction_band_eV": 2.36}]}, "ground_state": {"method": "r²SCAN", "program": "our DFT code", "energy_above_hull_meV_per_atom": 19, "magnetic_order": "none"}, "notes_on_the_results": {"notes": ["Charges from +2 to 0 were calculated, in a supercell of 104 atoms whose images lie 11.3 Å apart. There, at one mean-value k-point, away from Γ, VASP relaxed eight defect structures with PBEsol, and then, with r²SCAN, the best at each charge that the defect held. A relaxation stops, often at its first step in the second functional, once it is predicted to gain under 4 meV more in the first or 8 meV in the second, and that gain is counted. One that runs out of steps may have up to 50 meV left. The size correction (after Kumagai and Oba) uses a static permittivity of 6 to 26 by axis. Of three sites it is on the one that is lowest at a charge of +2, by 0.62 and 1.65 eV in PBEsol. Its other charges were started only there, and on another site its levels may differ. Of the four sites that O has, only three were calculated.", "As the Fermi level rises through the gap, the defect's charge goes from +2 to +1, then 0. (+2/+1) lies 5.23 eV above the valence-band top and 2.96 eV below the conduction-band bottom. (+1/0) lies 5.83 eV above the valence-band top and 2.36 eV below the conduction-band bottom. No negative state was found to be stable in the gap.", "Counting from the valence-band top, the study from r²SCAN's energies, in HSE06's gap of 5.7 eV, has (+2/0) at 3.59 eV. That puts (+2/0) 2.13 eV below HSE06's conduction-band bottom.", "At a charge of +2, one P atom nearby moves 1.0 Å away from the site, and then has 4 O at 1.49 to 1.61 Å. At a charge of +1, with one unpaired electron and 82% of the atoms' spin on one Mo, one P atom nearby moves 1.0 Å away from the site, and then has 4 O at 1.50 to 1.57 Å. At a charge of 0, its nearest P (at first 1.53 Å away) moves about 0.15 Å inwards.", "At a charge of +1, DD-RSH-CAM leaves a force of 1.9 eV/Å, net of any in the perfect cell, on an atom, so that state might gain up to some tenths of an eV by relaxing.", "No run was made at a negative charge, since the search stops where PBEsol shows no level of the defect's own for more electrons, so such a state isn't ruled out."]}, "run_times": {"this_property": ["Our DFT code, r²SCAN DFPT permittivity and Born charges with their ground state (52 atoms, 16 k-points, further k-points of its own for the field's response): 52 s on 16 vCPUs (Intel Xeon).", "Our DFT code, RPA@r²SCAN dielectric matrix at one q-point with its ground state (52 atoms, 3 k-points, 3,031 empty bands, 100 eV screening cutoff): 9.0 min on 16 vCPUs (Intel Xeon).", "Our DFT code, DD-RSH-CAM single point (52 atoms, 16 k-points): 3.3 min on 32 vCPUs (AMD EPYC).", "Our DFT code, DD-RSH-CAM's screened stand-in single point with band energies (52 atoms, 16 k-points, bands at 2 k-points): 3.8 min on 32 vCPUs (AMD EPYC).", "Our DFT code, r²SCAN single point (52 atoms, 16 k-points): 37 s on 4 vCPUs (Intel Xeon).", "Our DFT code, HSE06 single point with band energies (52 atoms, 16 k-points, bands at 2 k-points): 4.6 min on 32 vCPUs (Intel Xeon).", "Our DFT code, r²SCAN single point with band energies (52 atoms, 45 k-points, bands at 4 k-points): 22 s on 16 vCPUs (Intel Xeon).", "Our DFT code, r²SCAN DFPT Γ-point phonons, permittivity and Born charges with their ground state (52 atoms, 16 k-points, further k-points of its own for the field's response): 9.2 min on 16 vCPUs (Intel Xeon).", "pydefect, finite-size charge corrections, 17 runs: 2 to 4 s each on 4 vCPUs, summing to 49 s.", "Its runs, timed or not, include those on the perfect crystal, and the semilocal search for the defect's structures."]}}